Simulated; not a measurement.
{"material": "amorphous Ti₀.₅Y₀.₅O₁.₂₇N₀.₃₂ on 4H-SiC", "family": "amorphous insulators on GaN and silicon carbide", "design": {"channel": "4H-SiC", "host": "Y", "guest": "Ti", "share": 0.5, "nitrogen": 0.2}, "what": "one periodic stack of amorphous Ti₀.₅Y₀.₅O₁.₂₇N₀.₃₂ and 4H-SiC(0001), with two interfaces", "formula": "Ti19Y19C120H24N15O56Si120", "method": "Quenched from the melt with the learned potential PET-MAD, and partly relaxed in r²SCAN with the channel's inner planes held. The barriers use this stack's line-up, HSE06 edges for the channel, and dielectric-dependent PBE0 edges for the vibrating glass. The channel is two mirrored halves, whose backs are capped with hydrogen and face each other across a gap.", "check_against_measurements": {"summary": "Barriers for holes were compared with 18 photoemission values from three groups, mostly of simple oxides on GaN. A change of insulator within one group's values was 0.63 eV off, against 1.03 eV for predicting no change, but among the metal oxides alone it was hardly better than predicting no change. Barriers for electrons failed the same check (1.6 eV off, no better than no change), and oxynitrides, the interface's own dipole and the other properties are unchecked.", "properties": {"barrier for holes": {"bar": "missed, with an error in a change of 0.63 eV, where 0.5 was allowed and predicting no change gives 1.03", "least_change_taken_as_resolved": "0.65 eV"}}, "failed": {"barrier for electrons": "an error in a change of 1.63 eV, against a bar of 0.50 and 1.60 for predicting no change"}}, "known_limit": "Against 12 measured cases on GaN and SiC, ten of this method's conduction edges were within about 0.8 eV, as often high as low. MgO's was about 3 eV too low, and that of an oxide of Al and Ti 1.5 eV too high. So a change in the barrier for electrons between insulators was no better than predicting none.", "caveats": ["By our own rule, a cell is partly crystallised if its cations' strongest Bragg peak is over half a perfect crystal's. Glassy ones have 0.15 to 0.4 of it, and some lie between.", "The hybrid's gaps of these glasses can miss those of real films by about 2 eV either way. Silica's is 9.9 eV against a measured 8.9 (Afanas'ev and Stesmans, 2000), and MgO's barriers on GaN are 2.3 eV for holes and 0.1 for electrons, against a measured 1.2 and 2.8 (Supardan and colleagues, 2019)."], "quench_ps": 13.8, "partly_crystallised": false, "strongest_bragg_peak_of_the_cations": 0.319, "barriers_ev": {"electrons": -0.443, "holes": 1.551}, "r2scan_gap_at_one_k_point_ev": 1.835, "largest_force_left_ev_angstrom": 0.088, "structure_from_learned_potential": {"lattice_angstrom": [[9.228, 5.328, 0.0], [-9.228, 5.328, 0.0], [0.0, 0.0, 44.769]], "sites_fractional": [["Si", 0.9986, 0.504, 0.6126], ["Si", 0.1673, 0.8388, 0.6125], ["Si", 0.0009, 0.0055, 0.6122], ["Si", 0.1682, 0.3384, 0.6131], ["Si", 0.3393, 0.6716, 0.6118], ["Si", 0.3315, 0.1678, 0.6126], ["Si", 0.5009, 0.5067, 0.6136], ["Si", 0.6679, 0.8401, 0.6114], ["Si", 0.4994, 0.0045, 0.6123], ["Si", 0.6682, 0.3374, 0.6127], ["Si", 0.8331, 0.671, 0.6118], ["Si", 0.8314, 0.1743, 0.6132], ["C", 0.1683, 0.6704, 0.5996], ["C", 0.3327, 0.0033, 0.598], ["C", 0.1679, 0.1717, 0.5981], ["C", 0.3341, 0.5027, 0.5982], ["C", 0.5015, 0.8384, 0.5975], ["C", 0.5001, 0.3371, 0.5999], ["C", 0.6669, 0.6713, 0.5982], ["C", 0.8343, 0.0069, 0.5988], ["C", 0.6664, 0.1712, 0.598], ["C", 0.8336, 0.504, 0.5981], ["C", 0.0001, 0.8372, 0.5983], ["C", 0.0009, 0.338, 0.5988], ["Si", 0.1668, 0.6671, 0.5564], ["Si", 0.3331, 0.0006, 0.556], ["Si", 0.1669, 0.1676, 0.5561], ["Si", 0.3334, 0.5, 0.5561], ["Si", 0.5003, 0.8341, 0.5557], ["Si", 0.4998, 0.3338, 0.5566], ["Si", 0.6664, 0.6673, 0.556], ["Si", 0.8334, 0.0014, 0.5562], ["Si", 0.6668, 0.1675, 0.5561], ["Si", 0.8333, 0.5003, 0.5559], ["Si", 0.0, 0.8341, 0.556], ["Si", 0.0001, 0.334, 0.5563], ["C", 0.1667, 0.5, 0.5419], ["C", 0.3333, 0.8333, 0.5419], ["C", 0.1667, 1.0, 0.5419], ["C", 0.3333, 0.3333, 0.5419], ["C", 0.5, 0.6667, 0.5419], ["C", 0.5, 0.1667, 0.5419], ["C", 0.6667, 0.5, 0.5419], ["C", 0.8333, 0.8333, 0.5419], ["C", 0.6667, 1.0, 0.5419], ["C", 0.8333, 0.3333, 0.5419], ["C", 0.0, 0.6667, 0.5419], ["C", 0.0, 0.1667, 0.5419], ["Si", 0.1667, 0.5, 0.4996], ["Si", 0.3333, 0.8333, 0.4996], ["Si", 0.1667, 1.0, 0.4996], ["Si", 0.3333, 0.3333, 0.4996], ["Si", 0.5, 0.6667, 0.4996], ["Si", 0.5, 0.1667, 0.4996], ["Si", 0.6667, 0.5, 0.4996], ["Si", 0.8333, 0.8333, 0.4996], ["Si", 0.6667, 1.0, 0.4996], ["Si", 0.8333, 0.3333, 0.4996], ["Si", 0.0, 0.6667, 0.4996], ["Si", 0.0, 0.1667, 0.4996], ["C", 0.1667, 0.6667, 0.4856], ["C", 0.3333, 0.0, 0.4856], ["C", 0.1667, 0.1667, 0.4856], ["C", 0.3333, 0.5, 0.4856], ["C", 0.5, 0.8333, 0.4856], ["C", 0.5, 0.3333, 0.4856], ["C", 0.6667, 0.6667, 0.4856], ["C", 0.8333, 0.0, 0.4856], ["C", 0.6667, 0.1667, 0.4856], ["C", 0.8333, 0.5, 0.4856], ["C", 0.0, 0.8333, 0.4856], ["C", 0.0, 0.3333, 0.4856], ["Si", 0.1667, 0.6667, 0.4434], ["Si", 0.3333, 0.0, 0.4434], ["Si", 0.1667, 0.1667, 0.4434], ["Si", 0.3333, 0.5, 0.4434], ["Si", 0.5, 0.8333, 0.4434], ["Si", 0.5, 0.3333, 0.4434], ["Si", 0.6667, 0.6667, 0.4434], ["Si", 0.8333, 0.0, 0.4434], ["Si", 0.6667, 0.1667, 0.4434], ["Si", 0.8333, 0.5, 0.4434], ["Si", 0.0, 0.8333, 0.4434], ["Si", 0.0, 0.3333, 0.4434], ["C", 1.0, 0.5, 0.4295], ["C", 0.1667, 0.8333, 0.4295], ["C", 0.0, 0.0, 0.4295], ["C", 0.1667, 0.3333, 0.4295], ["C", 0.3333, 0.6667, 0.4295], ["C", 0.3333, 0.1667, 0.4295], ["C", 0.5, 0.5, 0.4295], ["C", 0.6667, 0.8333, 0.4295], ["C", 0.5, 1.0, 0.4295], ["C", 0.6667, 0.3333, 0.4295], ["C", 0.8333, 0.6667, 0.4295], ["C", 0.8333, 0.1667, 0.4295], ["Si", 1.0, 0.5, 0.3872], ["Si", 0.1667, 0.8333, 0.3872], ["Si", 0.0, 0.0, 0.3872], ["Si", 0.1667, 0.3333, 0.3872], ["Si", 0.3333, 0.6667, 0.3872], ["Si", 0.3333, 0.1667, 0.3872], ["Si", 0.5, 0.5, 0.3872], ["Si", 0.6667, 0.8333, 0.3872], ["Si", 0.5, 1.0, 0.3872], ["Si", 0.6667, 0.3333, 0.3872], ["Si", 0.8333, 0.6667, 0.3872], ["Si", 0.8333, 0.1667, 0.3872], ["C", 0.1667, 0.6667, 0.3731], ["C", 0.3333, 0.0, 0.3731], ["C", 0.1667, 0.1667, 0.3731], ["C", 0.3333, 0.5, 0.3731], ["C", 0.5, 0.8333, 0.3731], ["C", 0.5, 0.3333, 0.3731], ["C", 0.6667, 0.6667, 0.3731], ["C", 0.8333, 0.0, 0.3731], ["C", 0.6667, 0.1667, 0.3731], ["C", 0.8333, 0.5, 0.3731], ["C", 0.0, 0.8333, 0.3731], ["C", 0.0, 0.3333, 0.3731], ["H", 0.1667, 0.6667, 0.3492], ["H", 0.3333, 0.0, 0.3492], ["H", 0.1667, 0.1667, 0.3492], ["H", 0.3333, 0.5, 0.3492], ["H", 0.5, 0.8333, 0.3492], ["H", 0.5, 0.3333, 0.3492], ["H", 0.6667, 0.6667, 0.3492], ["H", 0.8333, 0.0, 0.3492], ["H", 0.6667, 0.1667, 0.3492], ["H", 0.8333, 0.5, 0.3492], ["H", 0.0, 0.8333, 0.3492], ["H", 0.0, 0.3333, 0.3492], ["Si", 0.0029, 0.5021, 0.0004], ["Si", 0.1679, 0.8424, 0.0011], ["Si", 0.9897, 0.9979, 0.9966], ["Si", 0.1675, 0.3328, 0.0002], ["Si", 0.333, 0.667, 0.9997], ["Si", 0.3371, 0.1696, 0.0004], ["Si", 0.5008, 0.5052, 0.9994], ["Si", 0.6626, 0.8309, 0.9989], ["Si", 0.5029, 0.9989, 0.0006], ["Si", 0.669, 0.3328, 0.9999], ["Si", 0.8373, 0.6694, 0.9996], ["Si", 0.8343, 0.1717, 0.0003], ["C", 0.1677, 0.6707, 0.0134], ["C", 0.3376, 0.0039, 0.0147], ["C", 0.1649, 0.1643, 0.0127], ["C", 0.3333, 0.5008, 0.0141], ["C", 0.4983, 0.8304, 0.0142], ["C", 0.5034, 0.3381, 0.0132], ["C", 0.6689, 0.6686, 0.0135], ["C", 0.828, 0.0008, 0.0131], ["C", 0.6676, 0.1684, 0.0146], ["C", 0.8351, 0.5005, 0.0137], ["C", 0.9984, 0.8369, 0.0141], ["C", 0.0021, 0.3357, 0.0143], ["Si", 0.1669, 0.6673, 0.0561], ["Si", 0.334, 0.0008, 0.0565], ["Si", 0.1658, 0.1656, 0.0554], ["Si", 0.3335, 0.5002, 0.0562], ["Si", 0.4998, 0.8325, 0.0562], ["Si", 0.5007, 0.3344, 0.0559], ["Si", 0.6673, 0.6673, 0.0559], ["Si", 0.8324, 0.9998, 0.0556], ["Si", 0.6669, 0.167, 0.0564], ["Si", 0.8336, 0.5, 0.0561], ["Si", 0.9994, 0.8344, 0.0559], ["Si", 0.0003, 0.3336, 0.0564], ["C", 0.1667, 0.5, 0.0702], ["C", 0.3333, 0.8333, 0.0702], ["C", 0.1667, 1.0, 0.0702], ["C", 0.3333, 0.3333, 0.0702], ["C", 0.5, 0.6667, 0.0702], ["C", 0.5, 0.1667, 0.0702], ["C", 0.6667, 0.5, 0.0702], ["C", 0.8333, 0.8333, 0.0702], ["C", 0.6667, 1.0, 0.0702], ["C", 0.8333, 0.3333, 0.0702], ["C", 0.0, 0.6667, 0.0702], ["C", 0.0, 0.1667, 0.0702], ["Si", 0.1667, 0.5, 0.1125], ["Si", 0.3333, 0.8333, 0.1125], ["Si", 0.1667, 1.0, 0.1125], ["Si", 0.3333, 0.3333, 0.1125], ["Si", 0.5, 0.6667, 0.1125], ["Si", 0.5, 0.1667, 0.1125], ["Si", 0.6667, 0.5, 0.1125], ["Si", 0.8333, 0.8333, 0.1125], ["Si", 0.6667, 1.0, 0.1125], ["Si", 0.8333, 0.3333, 0.1125], ["Si", 0.0, 0.6667, 0.1125], ["Si", 0.0, 0.1667, 0.1125], ["C", 0.1667, 0.6667, 0.1266], ["C", 0.3333, 0.0, 0.1266], ["C", 0.1667, 0.1667, 0.1266], ["C", 0.3333, 0.5, 0.1266], ["C", 0.5, 0.8333, 0.1266], ["C", 0.5, 0.3333, 0.1266], ["C", 0.6667, 0.6667, 0.1266], ["C", 0.8333, 0.0, 0.1266], ["C", 0.6667, 0.1667, 0.1266], ["C", 0.8333, 0.5, 0.1266], ["C", 0.0, 0.8333, 0.1266], ["C", 0.0, 0.3333, 0.1266], ["Si", 0.1667, 0.6667, 0.1687], ["Si", 0.3333, 0.0, 0.1687], ["Si", 0.1667, 0.1667, 0.1687], ["Si", 0.3333, 0.5, 0.1687], ["Si", 0.5, 0.8333, 0.1687], ["Si", 0.5, 0.3333, 0.1687], ["Si", 0.6667, 0.6667, 0.1687], ["Si", 0.8333, 0.0, 0.1687], ["Si", 0.6667, 0.1667, 0.1687], ["Si", 0.8333, 0.5, 0.1687], ["Si", 0.0, 0.8333, 0.1687], ["Si", 0.0, 0.3333, 0.1687], ["C", 1.0, 0.5, 0.1827], ["C", 0.1667, 0.8333, 0.1827], ["C", 0.0, 0.0, 0.1827], ["C", 0.1667, 0.3333, 0.1827], ["C", 0.3333, 0.6667, 0.1827], ["C", 0.3333, 0.1667, 0.1827], ["C", 0.5, 0.5, 0.1827], ["C", 0.6667, 0.8333, 0.1827], ["C", 0.5, 1.0, 0.1827], ["C", 0.6667, 0.3333, 0.1827], ["C", 0.8333, 0.6667, 0.1827], ["C", 0.8333, 0.1667, 0.1827], ["Si", 1.0, 0.5, 0.225], ["Si", 0.1667, 0.8333, 0.225], ["Si", 0.0, 0.0, 0.225], ["Si", 0.1667, 0.3333, 0.225], ["Si", 0.3333, 0.6667, 0.225], ["Si", 0.3333, 0.1667, 0.225], ["Si", 0.5, 0.5, 0.225], ["Si", 0.6667, 0.8333, 0.225], ["Si", 0.5, 1.0, 0.225], ["Si", 0.6667, 0.3333, 0.225], ["Si", 0.8333, 0.6667, 0.225], ["Si", 0.8333, 0.1667, 0.225], ["C", 0.1667, 0.6667, 0.2391], ["C", 0.3333, 0.0, 0.2391], ["C", 0.1667, 0.1667, 0.2391], ["C", 0.3333, 0.5, 0.2391], ["C", 0.5, 0.8333, 0.2391], ["C", 0.5, 0.3333, 0.2391], ["C", 0.6667, 0.6667, 0.2391], ["C", 0.8333, 0.0, 0.2391], ["C", 0.6667, 0.1667, 0.2391], ["C", 0.8333, 0.5, 0.2391], ["C", 0.0, 0.8333, 0.2391], ["C", 0.0, 0.3333, 0.2391], ["H", 0.1667, 0.6667, 0.263], ["H", 0.3333, 0.0, 0.263], ["H", 0.1667, 0.1667, 0.263], ["H", 0.3333, 0.5, 0.263], ["H", 0.5, 0.8333, 0.263], ["H", 0.5, 0.3333, 0.263], ["H", 0.6667, 0.6667, 0.263], ["H", 0.8333, 0.0, 0.263], ["H", 0.6667, 0.1667, 0.263], ["H", 0.8333, 0.5, 0.263], ["H", 0.0, 0.8333, 0.263], ["H", 0.0, 0.3333, 0.263], ["N", 0.869, 0.9974, 0.8851], ["O", 0.1514, 0.3678, 0.8592], ["Y", 0.181, 0.5712, 0.6797], ["O", 0.5102, 0.0431, 0.8547], ["Y", 0.9293, 0.9676, 0.7312], ["O", 0.0148, 0.1876, 0.7528], ["O", 0.6743, 0.3269, 0.9626], ["O", 0.5675, 0.9044, 0.7681], ["N", 0.6628, 0.674, 0.7062], ["O", 0.1888, 0.1903, 0.897], ["O", 0.5294, 0.3182, 0.9044], ["Y", 0.5557, 0.0473, 0.8051], ["O", 0.4659, 0.5627, 0.8434], ["N", 0.3296, 0.5232, 0.9132], ["Y", 0.163, 0.0579, 0.9354], ["Y", 0.5522, 0.4568, 0.8098], ["O", 0.1671, 0.8509, 0.6493], ["Y", 0.2815, 0.5484, 0.8172], ["O", 0.8286, 0.6687, 0.6482], ["Ti", 0.876, 0.3756, 0.8092], ["O", 0.0874, 0.0948, 0.8365], ["O", 0.0631, 0.3986, 0.803], ["Ti", 0.717, 0.3599, 0.7416], ["N", 0.0755, 0.8568, 0.7629], ["O", 0.6052, 0.8735, 0.8255], ["O", 0.319, 0.1581, 0.6498], ["Ti", 0.1559, 0.9876, 0.6734], ["O", 0.9984, 0.711, 0.8131], ["N", 0.9902, 0.829, 0.6998], ["Ti", 0.1825, 0.4831, 0.9376], ["O", 0.8587, 0.3974, 0.7663], ["Ti", 0.0842, 0.4865, 0.8742], ["Y", 0.3904, 0.3984, 0.8806], ["Ti", 0.645, 0.8124, 0.7904], ["O", 0.5348, 0.8303, 0.9045], ["O", 0.6133, 0.6338, 0.9042], ["Y", 0.3833, 0.7177, 0.7431], ["Ti", 0.1327, 0.8264, 0.7243], ["O", 0.5059, 0.5219, 0.9628], ["Y", 0.6259, 0.0176, 0.6845], ["O", 0.0101, 0.35, 0.9125], ["Y", 0.4859, 0.1215, 0.9328], ["O", 0.269, 0.7186, 0.7862], ["N", 0.4382, 0.2773, 0.8444], ["Y", 0.64, 0.2726, 0.8661], ["O", 0.3508, 0.173, 0.9637], ["O", 0.5688, 0.2111, 0.7645], ["O", 0.8397, 0.1919, 0.9635], ["Ti", 0.8228, 0.3463, 0.6749], ["O", 0.3287, 0.6534, 0.9623], ["O", 0.3556, 0.6732, 0.6483], ["O", 0.4806, 0.7914, 0.6997], ["Y", 0.3553, 0.8433, 0.8806], ["Ti", 0.2829, 0.1552, 0.8224], ["Ti", 0.1678, 0.8142, 0.7933], ["O", 0.7279, 0.698, 0.8183], ["O", 0.2199, 0.6506, 0.8513], ["Ti", 0.8455, 0.3315, 0.933], ["N", 0.3024, 0.2738, 0.7908], ["O", 0.5157, 0.9971, 0.9649], ["O", 0.1852, 0.686, 0.7203], ["Y", 0.7848, 0.0029, 0.9323], ["O", 0.0087, 0.3539, 0.6985], ["O", 0.7077, 0.379, 0.8203], ["Ti", 0.8202, 0.6583, 0.6883], ["N", 0.8323, 0.1931, 0.652], ["Y", 0.0378, 0.6941, 0.9346], ["O", 0.1676, 0.3402, 0.6503], ["Ti", 0.5793, 0.5541, 0.7398], ["O", 0.7047, 0.2335, 0.7077], ["O", 0.845, 0.66, 0.9631], ["O", 0.8238, 0.5015, 0.7042], ["Y", 0.3499, 0.1568, 0.7524], ["Ti", 0.0393, 0.1512, 0.8728], ["O", 0.1704, 0.3422, 0.9636], ["O", 0.3026, 0.4904, 0.7155], ["O", 0.1678, 0.8603, 0.9651], ["Ti", 0.121, 0.3163, 0.7236], ["O", 0.1578, 0.6302, 0.907], ["Ti", 0.9839, 0.1555, 0.6715], ["O", 0.0113, 0.5032, 0.9628], ["Y", 0.9967, 0.165, 0.7989], ["O", 0.9914, 0.5037, 0.6499], ["N", 0.1396, 0.179, 0.7023], ["O", 0.5004, 0.0083, 0.6479], ["Y", 0.3681, 0.3343, 0.6812], ["O", 0.7058, 0.1827, 0.9117], ["O", 0.834, 0.034, 0.6982], ["O", 0.6429, 0.8166, 0.962], ["Y", 0.6629, 0.5017, 0.9343], ["O", 0.9139, 0.4138, 0.855], ["N", 0.7237, 0.5605, 0.7633], ["Y", 0.6711, 0.7854, 0.8637], ["O", 0.6626, 0.8439, 0.6488], ["O", 0.3171, 0.0094, 0.802], ["Ti", 0.8653, 0.732, 0.7874], ["O", 0.7981, 0.1807, 0.8106], ["O", 0.4933, 0.363, 0.7256], ["Ti", 0.4908, 0.6735, 0.9311], ["O", 0.8472, 0.4875, 0.9147], ["N", 0.5008, 0.5224, 0.652], ["O", 0.4962, 0.6207, 0.7727], ["N", 0.0117, 0.0201, 0.6504], ["O", 0.2768, 0.9515, 0.9099], ["N", 0.9653, 0.9933, 0.959], ["Ti", 0.5425, 0.6919, 0.6727], ["N", 0.839, 0.8972, 0.7783], ["O", 0.6853, 0.3446, 0.6496], ["N", 0.2711, 0.0051, 0.7101]]}, "structure_after_r2scan": {"lattice_angstrom": [[9.228, 5.328, 0.0], [-9.228, 5.328, 0.0], [0.0, 0.0, 44.769]], "sites_fractional": [["Si", 0.9978, 0.4999, 0.6125], ["Si", 0.1667, 0.8357, 0.612], ["Si", 0.0005, 0.0009, 0.6117], ["Si", 0.1673, 0.3345, 0.6128], ["Si", 0.339, 0.6687, 0.6119], ["Si", 0.3306, 0.1638, 0.6124], ["Si", 0.4993, 0.5022, 0.6136], ["Si", 0.6668, 0.8358, 0.6109], ["Si", 0.4987, 0.0009, 0.6122], ["Si", 0.6678, 0.3336, 0.6125], ["Si", 0.8322, 0.667, 0.6114], ["Si", 0.8305, 0.1692, 0.6125], ["C", 0.1676, 0.6672, 0.5997], ["C", 0.3325, 0.0004, 0.5978], ["C", 0.1674, 0.1685, 0.5981], ["C", 0.3331, 0.4998, 0.5982], ["C", 0.5009, 0.8354, 0.5975], ["C", 0.4996, 0.3336, 0.6], ["C", 0.6659, 0.6677, 0.5982], ["C", 0.8335, 0.0026, 0.5984], ["C", 0.6654, 0.1678, 0.5979], ["C", 0.8331, 0.5006, 0.5981], ["C", 0.9992, 0.8332, 0.5979], ["C", 0.0002, 0.3346, 0.5987], ["Si", 0.1668, 0.6665, 0.5564], ["Si", 0.3331, 0.0002, 0.5559], ["Si", 0.1669, 0.1672, 0.556], ["Si", 0.3332, 0.4995, 0.5561], ["Si", 0.5001, 0.8336, 0.5557], ["Si", 0.4997, 0.3332, 0.5566], ["Si", 0.6661, 0.6665, 0.5559], ["Si", 0.8333, 0.0006, 0.556], ["Si", 0.6666, 0.1669, 0.556], ["Si", 0.8333, 0.4997, 0.5559], ["Si", 0.9998, 0.8334, 0.5559], ["Si", 0.0, 0.3334, 0.5562], ["C", 0.1667, 0.5, 0.5419], ["C", 0.3333, 0.8333, 0.5419], ["C", 0.1667, 1.0, 0.5419], ["C", 0.3333, 0.3333, 0.5419], ["C", 0.5, 0.6667, 0.5419], ["C", 0.5, 0.1667, 0.5419], ["C", 0.6667, 0.5, 0.5419], ["C", 0.8333, 0.8333, 0.5419], ["C", 0.6667, 1.0, 0.5419], ["C", 0.8333, 0.3333, 0.5419], ["C", 0.0, 0.6667, 0.5419], ["C", 0.0, 0.1667, 0.5419], ["Si", 0.1667, 0.5, 0.4996], ["Si", 0.3333, 0.8333, 0.4996], ["Si", 0.1667, 1.0, 0.4996], ["Si", 0.3333, 0.3333, 0.4996], ["Si", 0.5, 0.6667, 0.4996], ["Si", 0.5, 0.1667, 0.4996], ["Si", 0.6667, 0.5, 0.4996], ["Si", 0.8333, 0.8333, 0.4996], ["Si", 0.6667, 1.0, 0.4996], ["Si", 0.8333, 0.3333, 0.4996], ["Si", 0.0, 0.6667, 0.4996], ["Si", 0.0, 0.1667, 0.4996], ["C", 0.1667, 0.6667, 0.4856], ["C", 0.3333, 0.0, 0.4856], ["C", 0.1667, 0.1667, 0.4856], ["C", 0.3333, 0.5, 0.4856], ["C", 0.5, 0.8333, 0.4856], ["C", 0.5, 0.3333, 0.4856], ["C", 0.6667, 0.6667, 0.4856], ["C", 0.8333, 0.0, 0.4856], ["C", 0.6667, 0.1667, 0.4856], ["C", 0.8333, 0.5, 0.4856], ["C", 0.0, 0.8333, 0.4856], ["C", 0.0, 0.3333, 0.4856], ["Si", 0.1667, 0.6667, 0.4434], ["Si", 0.3333, 0.0, 0.4434], ["Si", 0.1667, 0.1667, 0.4434], ["Si", 0.3333, 0.5, 0.4434], ["Si", 0.5, 0.8333, 0.4434], ["Si", 0.5, 0.3333, 0.4434], ["Si", 0.6667, 0.6667, 0.4434], ["Si", 0.8333, 0.0, 0.4434], ["Si", 0.6667, 0.1667, 0.4434], ["Si", 0.8333, 0.5, 0.4434], ["Si", 0.0, 0.8333, 0.4434], ["Si", 0.0, 0.3333, 0.4434], ["C", 1.0, 0.5, 0.4295], ["C", 0.1667, 0.8333, 0.4295], ["C", 0.0, 0.0, 0.4295], ["C", 0.1667, 0.3333, 0.4295], ["C", 0.3333, 0.6667, 0.4295], ["C", 0.3333, 0.1667, 0.4295], ["C", 0.5, 0.5, 0.4295], ["C", 0.6667, 0.8333, 0.4295], ["C", 0.5, 1.0, 0.4295], ["C", 0.6667, 0.3333, 0.4295], ["C", 0.8333, 0.6667, 0.4295], ["C", 0.8333, 0.1667, 0.4295], ["Si", 1.0, 0.5, 0.3872], ["Si", 0.1667, 0.8333, 0.3872], ["Si", 0.0, 0.0, 0.3872], ["Si", 0.1667, 0.3333, 0.3872], ["Si", 0.3333, 0.6667, 0.3872], ["Si", 0.3333, 0.1667, 0.3872], ["Si", 0.5, 0.5, 0.3872], ["Si", 0.6667, 0.8333, 0.3872], ["Si", 0.5, 1.0, 0.3872], ["Si", 0.6667, 0.3333, 0.3872], ["Si", 0.8333, 0.6667, 0.3872], ["Si", 0.8333, 0.1667, 0.3872], ["C", 0.1667, 0.6667, 0.3731], ["C", 0.3333, 0.0, 0.3731], ["C", 0.1667, 0.1667, 0.3731], ["C", 0.3333, 0.5, 0.3731], ["C", 0.5, 0.8333, 0.3731], ["C", 0.5, 0.3333, 0.3731], ["C", 0.6667, 0.6667, 0.3731], ["C", 0.8333, 0.0, 0.3731], ["C", 0.6667, 0.1667, 0.3731], ["C", 0.8333, 0.5, 0.3731], ["C", 0.0, 0.8333, 0.3731], ["C", 0.0, 0.3333, 0.3731], ["H", 0.1667, 0.6667, 0.3492], ["H", 0.3333, 0.0, 0.3492], ["H", 0.1667, 0.1667, 0.3492], ["H", 0.3333, 0.5, 0.3492], ["H", 0.5, 0.8333, 0.3492], ["H", 0.5, 0.3333, 0.3492], ["H", 0.6667, 0.6667, 0.3492], ["H", 0.8333, 0.0, 0.3492], ["H", 0.6667, 0.1667, 0.3492], ["H", 0.8333, 0.5, 0.3492], ["H", 0.0, 0.8333, 0.3492], ["H", 0.0, 0.3333, 0.3492], ["Si", 0.0017, 0.4985, 0.0006], ["Si", 0.1667, 0.8386, 0.001], ["Si", 0.9888, 0.9945, 0.997], ["Si", 0.1671, 0.3302, 0.0004], ["Si", 0.3322, 0.6638, 0.9997], ["Si", 0.3368, 0.1664, 0.0003], ["Si", 0.5003, 0.502, 0.9996], ["Si", 0.6614, 0.8274, 0.9991], ["Si", 0.502, 0.9953, 0.0008], ["Si", 0.6681, 0.3287, 0.0002], ["Si", 0.836, 0.6656, 0.9996], ["Si", 0.8335, 0.1682, 0.0007], ["C", 0.167, 0.6678, 0.0132], ["C", 0.3365, 0.0005, 0.0145], ["C", 0.1649, 0.1619, 0.0126], ["C", 0.333, 0.4984, 0.014], ["C", 0.4974, 0.8274, 0.0143], ["C", 0.5026, 0.335, 0.0131], ["C", 0.6686, 0.6658, 0.0135], ["C", 0.8273, 0.9979, 0.0132], ["C", 0.6667, 0.1648, 0.0147], ["C", 0.8341, 0.4973, 0.0136], ["C", 0.9976, 0.8334, 0.014], ["C", 0.0016, 0.3328, 0.0143], ["Si", 0.1668, 0.6669, 0.056], ["Si", 0.3338, 0.0001, 0.0563], ["Si", 0.1658, 0.1651, 0.0555], ["Si", 0.3335, 0.4999, 0.0562], ["Si", 0.4994, 0.8319, 0.0562], ["Si", 0.5006, 0.3339, 0.0559], ["Si", 0.6673, 0.6669, 0.0559], ["Si", 0.8319, 0.9992, 0.0557], ["Si", 0.6667, 0.1663, 0.0565], ["Si", 0.8334, 0.4994, 0.0561], ["Si", 0.9991, 0.8337, 0.0559], ["Si", 0.0001, 0.3332, 0.0564], ["C", 0.1667, 0.5, 0.0702], ["C", 0.3333, 0.8333, 0.0702], ["C", 0.1667, 1.0, 0.0702], ["C", 0.3333, 0.3333, 0.0702], ["C", 0.5, 0.6667, 0.0702], ["C", 0.5, 0.1667, 0.0702], ["C", 0.6667, 0.5, 0.0702], ["C", 0.8333, 0.8333, 0.0702], ["C", 0.6667, 1.0, 0.0702], ["C", 0.8333, 0.3333, 0.0702], ["C", 0.0, 0.6667, 0.0702], ["C", 0.0, 0.1667, 0.0702], ["Si", 0.1667, 0.5, 0.1125], ["Si", 0.3333, 0.8333, 0.1125], ["Si", 0.1667, 1.0, 0.1125], ["Si", 0.3333, 0.3333, 0.1125], ["Si", 0.5, 0.6667, 0.1125], ["Si", 0.5, 0.1667, 0.1125], ["Si", 0.6667, 0.5, 0.1125], ["Si", 0.8333, 0.8333, 0.1125], ["Si", 0.6667, 1.0, 0.1125], ["Si", 0.8333, 0.3333, 0.1125], ["Si", 0.0, 0.6667, 0.1125], ["Si", 0.0, 0.1667, 0.1125], ["C", 0.1667, 0.6667, 0.1266], ["C", 0.3333, 0.0, 0.1266], ["C", 0.1667, 0.1667, 0.1266], ["C", 0.3333, 0.5, 0.1266], ["C", 0.5, 0.8333, 0.1266], ["C", 0.5, 0.3333, 0.1266], ["C", 0.6667, 0.6667, 0.1266], ["C", 0.8333, 0.0, 0.1266], ["C", 0.6667, 0.1667, 0.1266], ["C", 0.8333, 0.5, 0.1266], ["C", 0.0, 0.8333, 0.1266], ["C", 0.0, 0.3333, 0.1266], ["Si", 0.1667, 0.6667, 0.1687], ["Si", 0.3333, 0.0, 0.1687], ["Si", 0.1667, 0.1667, 0.1687], ["Si", 0.3333, 0.5, 0.1687], ["Si", 0.5, 0.8333, 0.1687], ["Si", 0.5, 0.3333, 0.1687], ["Si", 0.6667, 0.6667, 0.1687], ["Si", 0.8333, 0.0, 0.1687], ["Si", 0.6667, 0.1667, 0.1687], ["Si", 0.8333, 0.5, 0.1687], ["Si", 0.0, 0.8333, 0.1687], ["Si", 0.0, 0.3333, 0.1687], ["C", 1.0, 0.5, 0.1827], ["C", 0.1667, 0.8333, 0.1827], ["C", 0.0, 0.0, 0.1827], ["C", 0.1667, 0.3333, 0.1827], ["C", 0.3333, 0.6667, 0.1827], ["C", 0.3333, 0.1667, 0.1827], ["C", 0.5, 0.5, 0.1827], ["C", 0.6667, 0.8333, 0.1827], ["C", 0.5, 1.0, 0.1827], ["C", 0.6667, 0.3333, 0.1827], ["C", 0.8333, 0.6667, 0.1827], ["C", 0.8333, 0.1667, 0.1827], ["Si", 1.0, 0.5, 0.225], ["Si", 0.1667, 0.8333, 0.225], ["Si", 0.0, 0.0, 0.225], ["Si", 0.1667, 0.3333, 0.225], ["Si", 0.3333, 0.6667, 0.225], ["Si", 0.3333, 0.1667, 0.225], ["Si", 0.5, 0.5, 0.225], ["Si", 0.6667, 0.8333, 0.225], ["Si", 0.5, 1.0, 0.225], ["Si", 0.6667, 0.3333, 0.225], ["Si", 0.8333, 0.6667, 0.225], ["Si", 0.8333, 0.1667, 0.225], ["C", 0.1667, 0.6667, 0.2391], ["C", 0.3333, 0.0, 0.2391], ["C", 0.1667, 0.1667, 0.2391], ["C", 0.3333, 0.5, 0.2391], ["C", 0.5, 0.8333, 0.2391], ["C", 0.5, 0.3333, 0.2391], ["C", 0.6667, 0.6667, 0.2391], ["C", 0.8333, 0.0, 0.2391], ["C", 0.6667, 0.1667, 0.2391], ["C", 0.8333, 0.5, 0.2391], ["C", 0.0, 0.8333, 0.2391], ["C", 0.0, 0.3333, 0.2391], ["H", 0.1667, 0.6667, 0.263], ["H", 0.3333, 0.0, 0.263], ["H", 0.1667, 0.1667, 0.263], ["H", 0.3333, 0.5, 0.263], ["H", 0.5, 0.8333, 0.263], ["H", 0.5, 0.3333, 0.263], ["H", 0.6667, 0.6667, 0.263], ["H", 0.8333, 0.0, 0.263], ["H", 0.6667, 0.1667, 0.263], ["H", 0.8333, 0.5, 0.263], ["H", 0.0, 0.8333, 0.263], ["H", 0.0, 0.3333, 0.263], ["N", 0.8706, 0.9833, 0.8856], ["O", 0.1458, 0.3495, 0.8601], ["Y", 0.1803, 0.5471, 0.6785], ["O", 0.5093, 0.0226, 0.8552], ["Y", 0.9191, 0.9429, 0.73], ["O", 0.0086, 0.1609, 0.7522], ["O", 0.6734, 0.3192, 0.9627], ["O", 0.5627, 0.8787, 0.7684], ["N", 0.6718, 0.662, 0.7065], ["O", 0.1906, 0.1742, 0.8969], ["O", 0.5284, 0.3065, 0.904], ["Y", 0.5577, 0.0276, 0.8059], ["O", 0.4619, 0.5407, 0.843], ["N", 0.3288, 0.5137, 0.9134], ["Y", 0.1593, 0.0475, 0.9363], ["Y", 0.5482, 0.4323, 0.8099], ["O", 0.165, 0.8481, 0.6486], ["Y", 0.275, 0.5276, 0.8184], ["O", 0.8251, 0.6609, 0.6478], ["Ti", 0.8718, 0.3427, 0.8092], ["O", 0.0887, 0.0732, 0.837], ["O", 0.0611, 0.3713, 0.8029], ["Ti", 0.719, 0.3383, 0.742], ["N", 0.0762, 0.8306, 0.7623], ["O", 0.5998, 0.8486, 0.8255], ["O", 0.3172, 0.1515, 0.6497], ["Ti", 0.1529, 0.9799, 0.6732], ["O", 0.9981, 0.6944, 0.8136], ["N", 0.9921, 0.8158, 0.6988], ["Ti", 0.1824, 0.4783, 0.9381], ["O", 0.8594, 0.3673, 0.7663], ["Ti", 0.0763, 0.4672, 0.875], ["Y", 0.3879, 0.3833, 0.8813], ["Ti", 0.6424, 0.7884, 0.7906], ["O", 0.5363, 0.8179, 0.9039], ["O", 0.6123, 0.6208, 0.9045], ["Y", 0.3796, 0.6927, 0.7428], ["Ti", 0.1346, 0.81, 0.7229], ["O", 0.5056, 0.516, 0.9628], ["Y", 0.6199, 0.0029, 0.6841], ["O", 0.0078, 0.3405, 0.913], ["Y", 0.4823, 0.1103, 0.933], ["O", 0.263, 0.6911, 0.7856], ["N", 0.4354, 0.2586, 0.8447], ["Y", 0.6372, 0.2515, 0.8667], ["O", 0.3502, 0.1671, 0.9634], ["O", 0.5684, 0.1868, 0.7634], ["O", 0.8381, 0.1853, 0.9637], ["Ti", 0.8204, 0.3339, 0.6744], ["O", 0.3275, 0.6477, 0.9621], ["O", 0.3564, 0.6685, 0.6484], ["O", 0.4866, 0.7754, 0.7005], ["Y", 0.3498, 0.8238, 0.8818], ["Ti", 0.283, 0.1312, 0.8229], ["Ti", 0.1665, 0.7912, 0.7934], ["O", 0.7232, 0.6725, 0.8175], ["O", 0.2146, 0.6308, 0.8517], ["Ti", 0.8432, 0.323, 0.9337], ["N", 0.2974, 0.246, 0.7909], ["O", 0.5146, 0.9904, 0.965], ["O", 0.1897, 0.6711, 0.7181], ["Y", 0.7844, 0.9956, 0.933], ["O", 0.0017, 0.3319, 0.6983], ["O", 0.6945, 0.3342, 0.819], ["Ti", 0.8243, 0.6433, 0.6876], ["N", 0.8297, 0.1806, 0.6515], ["Y", 0.0337, 0.6857, 0.9344], ["O", 0.165, 0.3336, 0.6501], ["Ti", 0.5884, 0.5368, 0.7397], ["O", 0.7023, 0.2184, 0.7069], ["O", 0.8421, 0.653, 0.9629], ["O", 0.8286, 0.4876, 0.7042], ["Y", 0.3513, 0.1358, 0.752], ["Ti", 0.0415, 0.134, 0.8727], ["O", 0.1697, 0.3378, 0.9638], ["O", 0.2942, 0.4656, 0.7154], ["O", 0.164, 0.8534, 0.9648], ["Ti", 0.1131, 0.2928, 0.7233], ["O", 0.1519, 0.6179, 0.9068], ["Ti", 0.9751, 0.1407, 0.6711], ["O", 0.0096, 0.4975, 0.9628], ["Y", 0.0016, 0.1409, 0.7984], ["O", 0.99, 0.494, 0.65], ["N", 0.1342, 0.1597, 0.7012], ["O", 0.4983, 0.0014, 0.6478], ["Y", 0.367, 0.3234, 0.6815], ["O", 0.7039, 0.1727, 0.9119], ["O", 0.8286, 0.0165, 0.6976], ["O", 0.6411, 0.8108, 0.9621], ["Y", 0.6602, 0.4893, 0.9349], ["O", 0.9085, 0.391, 0.8542], ["N", 0.7288, 0.5365, 0.7635], ["Y", 0.667, 0.7724, 0.8653], ["O", 0.6618, 0.8363, 0.6484], ["O", 0.3173, 0.9857, 0.8023], ["Ti", 0.8642, 0.7088, 0.7878], ["O", 0.8008, 0.1497, 0.8104], ["O", 0.4915, 0.3462, 0.7257], ["Ti", 0.491, 0.662, 0.9318], ["O", 0.8448, 0.4787, 0.9144], ["N", 0.4971, 0.5124, 0.6522], ["O", 0.5003, 0.5983, 0.7713], ["N", 0.0094, 0.0102, 0.65], ["O", 0.2751, 0.9381, 0.9098], ["N", 0.9633, 0.9884, 0.9593], ["Ti", 0.5491, 0.6836, 0.6725], ["N", 0.8369, 0.8728, 0.778], ["O", 0.685, 0.3375, 0.6495], ["N", 0.2729, 0.9914, 0.7103]]}, "definitions": "The barrier for holes is the channel's valence edge less the insulator's, and that for electrons is the insulator's conduction edge less the channel's. By our own rule, the glass's valence edge passes over one filled level for every 20 anions, which in oxides usually puts it 0.2 to 0.7 eV under the highest, and with nitrogen can put it further. Its conduction edge passes over up to as many empty levels that are spread over fewer than ten atoms.", "run_times": ["r²SCAN and HSE06 on the channel's crystal (8 atoms): 8 s on 16 vCPUs (Intel Xeon).", "melt, quench and vibrations of the glass with PET-MAD, 6 runs (104 atoms): 1,486 to 3,245 s each on 4 vCPUs (AMD EPYC).", "r²SCAN relaxation of the glass in the DFT code, 6 runs (104 atoms): 222 to 560 s each on 16 vCPUs (AMD EPYC).", "levels of the glass in the DFT code, once with HSE06 and twice with dielectric-dependent PBE0, 6 runs (104 atoms): 264 to 636 s each on 16 vCPUs (AMD EPYC, Intel Xeon).", "melt and quench of the insulator on the channel with PET-MAD, 10 runs (277 atoms): 1,412 to 1,787 s each on 16 vCPUs (AMD EPYC).", "r²SCAN relaxation of the stack in the DFT code, 10 runs (373 atoms): 237 to 452 s each on 16 vCPUs (AMD EPYC, Intel Xeon)."]}